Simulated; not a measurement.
{"formula": "Ge3Te4", "space_group": "C2/m", "property": "electric field gradients and quadrupole couplings", "method": {"name": "r²SCAN+rVV10", "program": "dft", "known_error": "In our tests on 74 crystals, 83 quadrupole couplings of various elements lay typically 10% from the measured ones, and within 25% four times in five, though small ones can be far off."}, "notes": ["The gradients are for atoms at rest. Vzz is the tensor's principal value of largest size. A coupling is the size of eQVzz/h, for the isotope's tabulated quadrupole moment Q (Stone, IAEA, INDC(NDS)-0833, 2021). A site's number counts its element's sites in the structure's order.", "Spin–orbit coupling is left out, which can move the gradients at and beside Te. In our tests it moved some heavy elements' by next to nothing, and Bi's in Bi₂Se₃ by over half."], "caution": "Some of these results are doubtful; see the notes after them.", "structure": {"cell": {"a": 15.542, "b": 3.969, "c": 7.055, "beta": 117.31}, "sites": [["Ge", "2a", 0, 0, 0], ["Ge", "4i", 0.2523, 0, 0.2259], ["Te", "4i", 0.1224, 0, 0.7858], ["Te", "4i", 0.3742, 0, 0.7051]], "relaxed_in": "r²SCAN+rVV10", "starting_structure": "a calculated one from the Alexandria database"}, "values": {"sites": {"Ge1": {"Vzz_1e21_V_per_m2": 2.77, "asymmetry": 0.07, "Vzz_axis": "towards a neighbouring Te", "isotope": "73Ge", "quadrupole_coupling_size_MHz": 13.1, "highest_NQR_line_MHz": 2.19}, "Ge2": {"Vzz_1e21_V_per_m2": 0.93, "asymmetry": 0.79, "Vzz_axis": "at 59° to its shortest bond (to Te)", "isotope": "73Ge", "quadrupole_coupling_size_MHz": 4.4, "highest_NQR_line_MHz": 0.694}, "Te1": {"Vzz_1e21_V_per_m2": 16.1, "asymmetry": 0.12}, "Te2": {"Vzz_1e21_V_per_m2": -16.7, "asymmetry": 0.06}}}, "ground_state": {"method": "r²SCAN+rVV10", "program": "dft", "energy_above_hull_meV_per_atom": 65, "magnetic_order": "none"}, "notes_on_the_results": {"notes": ["By Löwdin's projections, Ge1's p orbital along the axis of Vzz holds 0.74 electrons, and the two across it 0.77 each on average; Ge2's p orbital along the axis of Vzz holds 0.75 electrons, and the two across it 0.77 each on average. These counts move charge from anions to cations, so they compare only between sites with like neighbours, and to about 0.03 electron. In our tests an imbalance of under 0.2 electron followed the gradient poorly.", "At Te1 and Te2, a coarser mesh of k-points may change the gradient by up to a quarter, or by 0.04 × 10²¹ V/m² where it is small.", "The remaining notes are on the crystal's structure and ground state.", "Another structure of this formula, one from Alexandria in space group R-3m, whose strongest bonds, judged by their lengths, form layers, lies 36 meV per atom below the crystal."]}, "run_times": {"this_property": ["r²SCAN+rVV10 single point with electric field gradients, 2 runs (7 atoms): 18 s (1,024 k-points) and 29 s (2,160 k-points) on 16 vCPUs (AMD EPYC).", "r²SCAN+rVV10 single point (7 atoms, 480 k-points): 17 s on 16 vCPUs (AMD EPYC).", "Together these used 17 vCPU-minutes."]}}